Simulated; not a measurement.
{"material": "amorphous SiO₂/largely crystalline HfO₂ with an oxide layer of 50% Ga and 50% Sr", "family": "dipole layers between amorphous silica and largely crystalline hafnia", "design": {"dopant": "Sr", "codopant": "Ga", "share": 50}, "added_cations_1e14_per_cm2": {"Ga": 3.63, "Sr": 3.63}, "method": "Learned potentials made this structure. NEP89 quenched the two films, and PET-MAD relaxed them, and then, with every mass set to 25 u, melted the middle of the stack at 5000 K, held it at 3200 K for 4.5 ps, cooled it to 1400 K in 9 ps and then to 100 K, and relaxed it. r²SCAN at 500 eV (PAW, Γ point, dipole correction) then relaxed it for up to 12 steps, towards 0.12 eV/Å. Atoms tagged 0 stayed where the potentials put them, and those tagged 2 moved as one body. The undoped stacks' and crystalline oxides' values were calculated beforehand in the DFT code, with the same PAW files. A threshold shift is the vacuum step of a blank, which is the same stack with a layer of HfO₂, less this stack's.", "check_against_measurements": "This method missed its check: for six elements, differences between mean shifts were 0.32 V off, where 0.25 was allowed and predicting no change gives 0.44. That supports a large change's direction, and not its size. The other quantities are unchecked. No measured shift was compared for Ga. Measured with Sr alone, in other stacks: the most negative of five caps of unknown dose (Kirsch et al., Applied Physics Letters, 2008), whose shifts were 0.25 to 0.6 V in size (Sivasubramani et al., VLSI Symposium 2007).", "limits": "There is no silicon channel, gate metal or fixed charge, and the layer was put at the interface by hand. The potentials have no explicit long-range electrostatics. PET-MAD's energies favour large dipoles more than r²SCAN's do, so it probably exaggerates differences between layers. The slab's free faces can set its gap. The melt's height is fixed by an assumed volume for each oxide, which the added thickness mostly repeats.", "note": "This is one small glass. Its step scatters from glass to glass by 0.6 to 1.2 V, depending on the layer, so only the mean of many is a prediction. A state's shares are as the DFT code divides it among the atoms, and another division would give other shares.", "zero_of_the_shifts": "The blank only adds HfO₂ to HfO₂, which should shift nothing, yet its vacuum step lies 0.26 ± 0.05 V from that of the stack with no layer, for an unknown cause. So the zero of these shifts is unsure by about that much, and those from the blank were mostly more negative than the measured ones.", "threshold_shift_of_all_cells_V": {"mean": -0.615, "standard_error": 0.08, "cells": 128, "mean_from_the_stack_with_no_layer": -0.35}, "r2SCAN": {"vacuum_step_hafnia_less_silica_eV": -1.431, "slab_gap_eV": 3.773, "highest_filled_state_shares": {"O": 0.94, "Si": 0.04, "Hf": 0.0, "Ga": 0.0, "Sr": 0.01}, "lowest_empty_state_shares": {"O": 0.41, "Si": 0.0, "Hf": 0.59, "Ga": 0.0, "Sr": 0.0}, "threshold_shift_V": -0.03, "largest_force_left_eV_per_angstrom": 0.052, "dopants": {"Ga": {"effective_coordination_number": 3.81, "oxygen_bond_angstrom": 1.838, "share_of_its_oxygens_on_Si": 0.57, "share_of_its_oxygens_on_Hf": 0.36}, "Sr": {"effective_coordination_number": 5.11, "oxygen_bond_angstrom": 2.588, "share_of_its_oxygens_on_Si": 0.58, "share_of_its_oxygens_on_Hf": 0.47}}, "Si_O_Si_bridges": 41, "oxygens_on_one_Si": 14, "O_O_bonds": 0}, "structure_from_the_learned_potentials": {"cell_angstrom": [10.5, 10.5, 29.0], "elements": "O Si O O O O O O O O O O O Si Si Si O O Si Si O O O O Si Si O Si Si O Si O Si O O O O Si O Si Si O O O Si O O O O O Si O O O O O O O Si O Si O Si O O Si Si Si Si O O O Hf O O Hf Hf O O O O O O O O O O O O Hf O O O Hf O Hf O O O O O O Hf O Hf O O Hf Hf Hf O O Hf O O O Hf Hf O O O O Hf O Hf Hf O Hf O Hf O Hf O O Hf Hf O O O Hf O O O Hf O Ga O O O Ga Ga Sr Sr O O O O Sr O O Sr Ga", "tags": "011001110001000011001101111100011001001110000010100101100001111000110011111211222221112122211112112122211122112122221122112121221122211222111212111111111111111111", "positions_angstrom": [[9.02, 7.674, 6.148], [5.965, 10.026, 11.434], [0.912, 2.95, 11.587], [6.569, 7.898, 8.758], [5.704, 0.952, 7.8], [5.685, 4.185, 13.926], [5.626, 1.657, 14.91], [2.907, 1.731, 9.632], [7.184, 9.766, 6.21], [5.627, 4.313, 5.582], [6.888, 3.154, 7.467], [4.771, 0.605, 11.265], [9.786, 10.264, 6.108], [10.114, 6.482, 6.486], [3.222, 9.884, 6.428], [6.782, 3.162, 5.839], [2.035, 0.801, 12.564], [1.881, 4.691, 17.407], [4.653, 4.762, 6.848], [9.652, 3.538, 6.123], [5.701, 6.092, 10.502], [0.563, 7.58, 10.477], [3.261, 10.345, 7.98], [5.442, 2.661, 9.896], [4.691, 7.089, 11.392], [1.855, 6.755, 10.001], [2.092, 9.891, 10.282], [0.317, 4.406, 11.274], [9.175, 4.836, 8.745], [6.327, 1.685, 5.348], [5.993, 0.391, 6.276], [6.974, 10.143, 10.14], [1.633, 9.89, 11.873], [0.166, 2.249, 5.981], [3.303, 5.57, 6.423], [9.899, 7.738, 12.933], [5.41, 5.811, 7.814], [2.508, 6.942, 6.84], [3.245, 7.058, 10.726], [4.124, 1.957, 10.687], [7.715, 8.877, 9.454], [2.224, 7.022, 8.433], [3.272, 8.268, 6.348], [9.987, 6.098, 8.078], [8.67, 9.215, 6.639], [1.891, 0.118, 5.807], [8.558, 8.153, 10.638], [4.352, 3.371, 7.684], [5.263, 7.96, 17.983], [10.084, 5.055, 5.676], [0.534, 0.724, 6.51], [9.563, 4.271, 10.21], [1.067, 7.062, 6.129], [2.241, 8.769, 12.796], [3.532, 2.824, 11.932], [8.748, 9.251, 8.26], [8.274, 3.358, 5.267], [9.363, 3.619, 7.706], [5.638, 2.512, 8.273], [5.146, 6.83, 15.514], [6.082, 7.15, 16.788], [1.771, 2.794, 14.138], [9.971, 8.313, 11.45], [4.597, 10.316, 5.708], [0.81, 0.624, 8.14], [6.348, 6.304, 9.014], [2.056, 2.415, 12.618], [5.574, 3.29, 15.243], [2.168, 0.381, 9.03], [7.698, 5.417, 9.009], [6.728, 10.22, 12.823], [1.454, 5.232, 10.463], [9.07, 6.667, 19.939], [3.956, 0.323, 19.74], [6.803, 0.449, 19.013], [2.024, 0.787, 23.301], [2.161, 6.513, 19.84], [0.172, 1.854, 19.967], [3.773, 7.185, 23.732], [3.773, 9.992, 23.673], [7.272, 9.994, 23.681], [7.275, 1.936, 23.731], [3.774, 4.743, 23.678], [7.372, 2.781, 20.145], [3.845, 5.499, 19.301], [3.667, 2.902, 20.108], [9.014, 4.79, 21.725], [9.458, 7.249, 18.094], [9.023, 7.511, 21.917], [9.023, 0.789, 23.303], [5.522, 10.038, 21.719], [1.804, 10.113, 18.777], [0.326, 5.583, 19.637], [5.455, 1.596, 19.908], [9.182, 4.539, 17.464], [2.024, 6.037, 23.305], [7.394, 7.941, 16.359], [10.49, 9.838, 11.654], [9.013, 10.038, 21.719], [8.254, 2.339, 13.541], [7.272, 4.745, 23.686], [5.523, 4.789, 21.724], [5.525, 0.788, 23.304], [7.757, 0.216, 15.718], [3.53, 3.791, 17.997], [4.884, 0.289, 17.207], [3.774, 1.933, 23.731], [0.274, 3.374, 22.205], [0.388, 8.889, 18.135], [2.128, 1.358, 19.727], [2.021, 4.785, 21.722], [6.887, 3.34, 16.231], [3.776, 8.623, 22.202], [2.025, 2.259, 21.913], [5.524, 7.51, 21.919], [2.021, 10.034, 21.718], [0.211, 5.753, 17.327], [7.438, 4.027, 18.24], [0.272, 9.993, 23.67], [0.275, 7.185, 23.731], [1.731, 7.28, 18.049], [0.215, 8.188, 20.172], [0.274, 8.622, 22.201], [4.212, 3.532, 16.091], [7.274, 3.379, 22.208], [8.797, 1.162, 19.543], [7.275, 7.187, 23.733], [3.774, 3.374, 22.204], [8.372, 2.124, 17.879], [6.6, 1.264, 17.036], [0.276, 1.934, 23.73], [9.022, 6.04, 23.308], [5.526, 2.261, 21.919], [7.263, 7.942, 20.143], [5.668, 6.741, 19.646], [5.525, 6.038, 23.309], [9.024, 2.262, 21.917], [0.273, 4.744, 23.676], [3.759, 7.998, 20.067], [3.755, 9.416, 18.152], [5.567, 2.818, 18.3], [2.024, 7.508, 21.915], [10.369, 8.957, 16.196], [7.273, 8.628, 22.205], [10.078, 4.873, 12.642], [8.62, 9.264, 16.523], [2.489, 2.095, 17.922], [7.41, 5.453, 19.74], [6.236, 5.765, 17.674], [7.232, 0.957, 14.012], [5.918, 6.037, 14.057], [3.088, 1.107, 15.573], [2.472, 7.607, 14.759], [2.857, 9.278, 16.432], [4.629, 6.57, 12.896], [5.321, 8.559, 11.333], [0.011, 5.881, 15.298], [9.965, 3.297, 14.933], [7.697, 5.891, 13.682], [9.209, 10.068, 18.341], [7.473, 4.024, 12.063], [9.476, 6.272, 13.815]]}, "structure_after_r2SCAN": {"cell_angstrom": [10.5, 10.5, 29.0], "elements": "O Si O O O O O O O O O O O Si Si Si O O Si Si O O O O Si Si O Si Si O Si O Si O O O O Si O Si Si O O O Si O O O O O Si O O O O O O O Si O Si O Si O O Si Si Si Si O O O Hf O O Hf Hf O O O O O O O O O O O O Hf O O O Hf O Hf O O O O O O Hf O Hf O O Hf Hf Hf O O Hf O O O Hf Hf O O O O Hf O Hf Hf O Hf O Hf O Hf O O Hf Hf O O O Hf O O O Hf O Ga O O O Ga Ga Sr Sr O O O O Sr O O Sr Ga", "tags": "011001110001000011001101111100011001001110000010100101100001111000110011111211222221112122211112112122211122112122221122112121221122211222111212111111111111111111", "positions_angstrom": [[9.02, 7.674, 6.148], [5.935, 9.988, 11.354], [0.934, 2.881, 11.494], [6.569, 7.898, 8.758], [5.704, 0.952, 7.8], [5.794, 4.14, 13.642], [5.824, 1.598, 14.658], [2.928, 1.72, 9.627], [7.184, 9.766, 6.21], [5.627, 4.313, 5.582], [6.888, 3.154, 7.467], [4.803, 0.639, 11.29], [9.786, 10.264, 6.108], [10.114, 6.482, 6.486], [3.222, 9.884, 6.428], [6.782, 3.162, 5.839], [2.089, 0.774, 12.522], [2.196, 4.6, 17.19], [4.653, 4.762, 6.848], [9.652, 3.538, 6.123], [5.692, 6.08, 10.485], [0.544, 7.54, 10.485], [3.261, 10.345, 7.98], [5.458, 2.673, 9.893], [4.662, 7.083, 11.337], [1.829, 6.72, 9.977], [2.087, 9.87, 10.256], [0.354, 4.347, 11.203], [9.175, 4.836, 8.745], [6.327, 1.685, 5.348], [5.993, 0.391, 6.276], [6.954, 10.16, 10.08], [1.637, 9.87, 11.845], [0.166, 2.249, 5.981], [3.303, 5.57, 6.423], [9.816, 7.771, 12.906], [5.41, 5.811, 7.814], [2.508, 6.942, 6.84], [3.202, 6.975, 10.738], [4.139, 1.968, 10.68], [7.707, 8.882, 9.435], [2.224, 7.022, 8.433], [3.272, 8.268, 6.348], [9.987, 6.098, 8.078], [8.67, 9.215, 6.639], [1.891, 0.118, 5.807], [8.541, 8.159, 10.617], [4.352, 3.371, 7.684], [5.582, 7.924, 17.742], [10.084, 5.055, 5.676], [0.534, 0.724, 6.51], [9.564, 4.232, 10.182], [1.067, 7.062, 6.129], [2.256, 8.734, 12.734], [3.533, 2.838, 11.911], [8.748, 9.251, 8.26], [8.274, 3.358, 5.267], [9.363, 3.619, 7.706], [5.638, 2.512, 8.273], [5.341, 6.848, 15.329], [6.369, 7.127, 16.53], [1.767, 2.765, 14.079], [9.955, 8.319, 11.427], [4.597, 10.316, 5.708], [0.81, 0.624, 8.14], [6.348, 6.304, 9.014], [2.059, 2.39, 12.564], [5.799, 3.233, 14.957], [2.168, 0.381, 9.03], [7.698, 5.417, 9.009], [6.723, 10.021, 12.741], [1.447, 5.173, 10.344], [9.404, 6.72, 19.561], [4.291, 0.282, 19.44], [7.131, 0.384, 18.664], [2.357, 0.729, 22.969], [2.42, 6.477, 19.538], [0.477, 1.863, 19.636], [4.106, 7.128, 23.401], [4.106, 9.935, 23.342], [7.605, 9.937, 23.349], [7.608, 1.878, 23.4], [4.106, 4.686, 23.347], [7.689, 2.727, 19.799], [4.167, 5.477, 19.029], [4.025, 2.85, 19.799], [9.346, 4.732, 21.393], [9.848, 7.252, 17.706], [9.355, 7.454, 21.586], [9.356, 0.732, 22.972], [5.855, 9.98, 21.388], [2.078, 10.056, 18.635], [0.595, 5.517, 19.32], [5.803, 1.536, 19.6], [9.444, 4.459, 17.137], [2.357, 5.98, 22.974], [7.685, 7.892, 16.064], [10.495, 9.838, 11.629], [9.345, 9.981, 21.388], [8.336, 2.243, 13.202], [7.604, 4.688, 23.355], [5.855, 4.732, 21.392], [5.858, 0.731, 22.973], [8.048, 0.158, 15.41], [3.849, 3.739, 17.747], [5.154, 0.126, 16.86], [4.106, 1.876, 23.399], [0.607, 3.317, 21.874], [0.875, 8.851, 17.611], [2.424, 1.31, 19.446], [2.354, 4.728, 21.391], [7.16, 3.3, 15.88], [4.108, 8.566, 21.871], [2.357, 2.202, 21.582], [5.856, 7.453, 21.588], [2.354, 9.977, 21.386], [0.519, 5.622, 17.064], [7.718, 3.964, 17.928], [0.604, 9.936, 23.339], [0.607, 7.128, 23.399], [2.051, 7.146, 17.7], [0.606, 8.087, 19.826], [0.607, 8.565, 21.87], [4.469, 3.494, 15.835], [7.606, 3.322, 21.876], [9.154, 1.08, 19.12], [7.608, 7.13, 23.402], [4.107, 3.317, 21.873], [8.668, 2.058, 17.489], [6.843, 1.173, 16.707], [0.608, 1.877, 23.398], [9.355, 5.982, 22.977], [5.859, 2.204, 21.588], [7.591, 7.914, 19.815], [6.001, 6.654, 19.36], [5.857, 5.981, 22.977], [9.356, 2.205, 21.585], [0.605, 4.686, 23.345], [4.041, 7.984, 19.76], [4.048, 9.362, 17.959], [5.873, 2.716, 17.959], [2.356, 7.451, 21.584], [10.678, 8.985, 15.738], [7.606, 8.571, 21.874], [10.176, 4.85, 12.567], [8.945, 9.195, 16.194], [2.809, 2.026, 17.647], [7.754, 5.424, 19.407], [6.535, 5.714, 17.368], [7.4, 0.835, 13.734], [6.035, 5.99, 13.876], [3.255, 1.051, 15.34], [2.597, 7.49, 14.616], [2.823, 9.252, 16.384], [4.664, 6.602, 12.85], [5.215, 8.571, 11.167], [0.278, 5.878, 15.084], [9.886, 3.155, 14.817], [7.815, 5.776, 13.579], [9.62, 10.017, 17.952], [7.53, 3.982, 11.837], [9.582, 6.23, 13.725]]}, "run_times": ["melt and quench of 2 cells with the learned potential PET-MAD, 64 runs (162 atoms): 2,303 to 5,479 s each on 4 vCPUs (AMD EPYC, Intel Xeon).", "r²SCAN relaxation, 128 runs (162 atoms): 106 to 926 s each on 16 vCPUs (AMD EPYC, Intel Xeon).", "HSE06 single point, 4 runs (162 atoms): 407 to 569 s each on 16 vCPUs (AMD EPYC)."]}